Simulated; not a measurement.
{"series": "Pairs of Al on a site of Zn with a defect on a site of Zn in zinc-blende ZnSe, at the charge 0", "what_changes": "the partner", "about": "These values are gathered from the members' own records, and the series may have further members that aren't given here. A pair of members is compared in the methods that have both. The methods disagree on it if two put it in opposite orders, each by more than any stated margin, and it's otherwise too close to tell if one is within that margin. Signs are counted likewise. A percentage is null where the mean size is within the margin. Agreement between methods doesn't show that they're right.", "quantities": [{"quantity": "the relaxation volume, in Å³", "methods_and_checks": ["Plane-wave PAW DFT, from supercells' stresses, with each method on its own lattice. Against measurements, and as a share of their mean size, HSE06 missed the volumes of 12 dopants in Si, Ge, GaAs and diamond by 20% on average, the pressure shifts of 16 levels in Si, Ge, GaAs and InP by 19%, and the traceless dipoles of 6 defects in Si and diamond by 26%, with every clear sign right. Most of those levels' shifts are largely the band's own. No other host was checked, and so no oxide or nitride."], "members": [{"member": "Li on a site of Zn", "HSE06": 0.0, "DD-r²SCAN": 0.9, "r²SCAN": 1.3}, {"member": "a vacancy of Zn", "HSE06": -7.9, "DD-r²SCAN": -8.0, "r²SCAN": -10.9}], "agreement": {"margin": 0.7, "all methods": {"on_each_member's_sign": {"agree": 1, "disagree": 0, "too_close_to_tell": 1}, "on_each_pair's_order": {"agree": 1, "disagree": 0}}, "DD-r²SCAN against HSE06": {"on_each_member's_sign": {"agree": 1, "disagree": 0, "too_close_to_tell": 1}, "on_each_pair's_order": {"agree": 1, "disagree": 0}, "mean_difference": 0.4, "mean_absolute_difference_as_percent_of_the_mean_size": 12.7, "mean_absolute_difference_in_changes_between_members_as_percent_of_their_mean_size": 12.7}, "r²SCAN against HSE06": {"on_each_member's_sign": {"agree": 1, "disagree": 0, "too_close_to_tell": 1}, "on_each_pair's_order": {"agree": 1, "disagree": 0}, "mean_difference": -0.85, "mean_absolute_difference_as_percent_of_the_mean_size": 54.4, "mean_absolute_difference_in_changes_between_members_as_percent_of_their_mean_size": 54.4}}}]}